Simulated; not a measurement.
{"formula": "Li3Ba2HgSb4", "space_group": "P-4m2", "property": "orbital make-up of the electronic states", "method": {"name": "r²SCAN+rVV10, with Löwdin's projections of the states", "program": "our DFT code", "known_error": "In our tests on 61 crystals, our DFT code and VASP agreed within 0.05 eV on a centre and 1 point on a share nine times in ten, but another choice of orbitals often changes a share by 10 to 60% of itself, and typically moves a centre by 0.1 eV, or by 0.3 for an early metal's d and 0.7 for a metal's p."}, "notes": ["Our DFT code projects the states on free atoms' orbitals, made orthogonal by Löwdin's method, and our own script averages over energy, so counts and shares are approximate.", "A shell's centre is the mean energy of the middle 80% of its filled states, over all its element's atoms, and its marks are the means around their 10% and 90% points. Its count includes its share of the bonds, so a formally empty shell has one too.", "Energies are from the Fermi level, and states are counted down to −17 eV. A shell may have gaps between its marks, so its centre is a mean and needn't be a level. Weight in a distant band can pull a mark far out, and the centre too.", "Densities of states are of both spins, and are converged to about 5%, except beside narrow peaks and in dips. Those at the Fermi level are averaged over about 0.1 eV, so beside a steep edge they take in its tail.", "The rest of the states lies in shells that aren't named, such as most elements' outer s, or in no orbital, as between the atoms. Most metals' empty p shells aren't projected on, so their neighbours' counts and shares take in part of that weight.", "The empty d shell of Ba is projected on for the shares, and not for the counts.", "The d shell of Ba is wide enough to take in part of the neighbours' states, so its weight at the Fermi level can be too high.", "These states are calculated without spin–orbit coupling, which would split Ba 5p, Hg 5d and Sb 5p."], "values": {"filled_shells": {"Ba 5p": {"electrons_per_atom": 6.0, "centre_eV": -13.9, "lower_mark_eV": -14.0, "upper_mark_eV": -13.6}, "Hg 5d": {"electrons_per_atom": 9.9, "centre_eV": -7.63, "lower_mark_eV": -8.2, "upper_mark_eV": -7.2}, "Sb 5s": {"electrons_per_atom": 1.8, "centre_eV": -9.16, "lower_mark_eV": -10.2, "upper_mark_eV": -5.7}, "Sb 5p": {"electrons_per_atom": 4.4, "centre_eV": -2.25, "lower_mark_eV": -4.8, "upper_mark_eV": -0.9}}, "states_at_the_fermi_level_per_eV_per_atom": 0.083, "mean_states_per_eV_per_atom_in_ranges_from_the_fermi_level": {"−1.5 to 0 eV": 0.37, "−0.3 to 0 eV": 0.095, "0 to 0.3 eV": 0.091, "0 to 1.5 eV": 0.21}, "shares_at_the_fermi_level_percent": {"Sb 5p": 77, "Ba 5d": 9, "Sb 5s": 8, "the rest": 7}, "states_at_the_fermi_level_per_eV_per_atom_of_its_element": {"Ba 5d": 0.035, "Hg 5d": 0.001, "Sb 5s": 0.016, "Sb 5p": 0.16}}, "structure": {"cell": {"a": 4.78, "c": 11.647}, "sites": [["Li", "1a", 0, 0, 0], ["Li", "2g", 0, 0.5, 0.3749], ["Ba", "2g", 0, 0.5, 0.7453], ["Hg", "1b", 0.5, 0.5, 0], ["Sb", "1c", 0.5, 0.5, 0.5], ["Sb", "1d", 0, 0, 0.5], ["Sb", "2g", 0, 0.5, 0.1423]], "relaxed_in": "r²SCAN+rVV10", "starting_structure": "a calculated one from the Alexandria database"}, "ground_state": {"method": "r²SCAN+rVV10", "program": "our DFT code", "energy_above_hull_meV_per_atom": 0, "magnetic_order": "none"}, "notes_on_the_results": {"notes": ["Within 1.5 eV of the Fermi level the density of states, per eV and atom and averaged over about 0.1 eV, is highest (0.69) at −1.30 eV. It stays above half of that from −2.88 to −0.73 eV, which reaches beyond those 1.5 eV. Within 1.5 eV of the Fermi level it is lowest (0.083) at the Fermi level."]}, "run_times": {"this_property": ["Our DFT code, r²SCAN+rVV10 single point with density of states, 2 runs (10 atoms, 192 k-points, 1,176-point k-mesh for the density of states): 45 to 63 s each on 16 vCPUs (Intel Xeon).", "Of these, the runs added for the analysis of the shells (methods run: r²SCAN+rVV10) used 12 vCPU-minutes.", "Of these, the runs added for the analysis of the Fermi level (methods run: r²SCAN+rVV10) used 17 vCPU-minutes.", "A calculation may also rest on runs that weren't added for it."]}}